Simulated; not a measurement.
{"material": "amorphous SiO₂/largely crystalline HfO₂ with an oxide layer of Sc, at 10.9×10¹⁴ cations/cm²", "family": "thinner and thicker dipole layers between amorphous silica and largely crystalline hafnia", "design": {"dopant": "Sc", "codopant": null, "share": 50, "cations": 12}, "added_cations_1e14_per_cm2": {"Sc": 10.88}, "method": "Learned potentials made this structure. NEP89 quenched the two films, and PET-MAD relaxed them, and then, with every mass set to 25 u, melted the middle of the stack at 5000 K, held it at 3200 K for 4.5 ps, cooled it to 1400 K in 9 ps and then to 100 K, and relaxed it. r²SCAN at 500 eV (PAW, Γ point, dipole correction) then relaxed it for up to 12 steps, towards 0.12 eV/Å. Atoms tagged 0 stayed where the potentials put them, and those tagged 2 moved as one body. The undoped stacks' and crystalline oxides' values were calculated beforehand in the DFT code, with the same PAW files. A threshold shift is the vacuum step of a blank, which is the same stack with a layer of HfO₂, less this stack's. The blank's layer has as many cations as this one. What HSE06 adds to the blank is taken from a blank with eight. No cell was tested for whether bonds still join the silica to the hafnia.", "check_against_measurements": "At this dose the method failed its check. With La, Al and Y, mean shifts from the blank were 0.37 V off, where predicting no shift gives 0.29, though the three came out in the measured order. From the stack with no layer, which wasn't the check's zero, they were 0.20 V off. The measured values were interpolated or scaled from other doses, and the other elements and quantities are unchecked at this one. Measured with Sc alone, in other stacks: −0.05 V for a whole film of its oxide, with fixed charge taken out (Adachi et al., ECS Transactions 11(4), 157, 2007).", "limits": "There is no silicon channel, gate metal or fixed charge, and the layer was put at the interface by hand. The potentials have no explicit long-range electrostatics. PET-MAD's energies favour large dipoles more than r²SCAN's do, so it probably exaggerates differences between layers. The slab's free faces can set its gap. The melt's height is fixed by an assumed volume for each oxide, which the added thickness mostly repeats.", "note": "This is one small glass. Its step scatters from glass to glass by 0.6 to 1.2 V, depending on the layer, so only the mean of many is a prediction. A state's shares are as the DFT code divides it among the atoms, and another division would give other shares.", "zero_of_the_shifts": "The blank only adds HfO₂ to HfO₂, which should shift nothing, yet its vacuum step lies 0.41 ± 0.05 V from that of the stack with no layer, for an unknown cause. So the zero of these shifts is unsure by about that much, and those from the blank were mostly more negative than the measured ones. This layer's mean shift is negative from the blank and positive from the stack with no layer, so the calculation doesn't show which way it moves a threshold.", "threshold_shift_of_all_cells_V": {"mean": -0.152, "standard_error": 0.078, "cells": 127, "mean_from_the_stack_with_no_layer": 0.263}, "r2SCAN": {"vacuum_step_hafnia_less_silica_eV": -1.493, "slab_gap_eV": 4.582, "highest_filled_state_shares": {"Si": 0.0, "O": 0.95, "Hf": 0.04, "Sc": 0.0}, "lowest_empty_state_shares": {"Si": 0.0, "O": 0.4, "Hf": 0.59, "Sc": 0.01}, "threshold_shift_V": 0.447, "largest_force_left_eV_per_angstrom": 0.118, "dopants": {"Sc": {"effective_coordination_number": 4.45, "oxygen_bond_angstrom": 2.053, "share_of_its_oxygens_on_Si": 0.55, "share_of_its_oxygens_on_Hf": 0.33}}, "Si_O_Si_bridges": 37, "oxygens_on_one_Si": 22, "O_O_bonds": 0}, "structure_from_the_learned_potentials": {"cell_angstrom": [10.5, 10.5, 30.0], "elements": "Si O O Si Si Si Si O O Si Si O Si O O O O O O Si O O Si O O O O Si O Si O Si O O O O O O Si O O O Si O Si O Si Si O Si O Si Si O O Si O O O O O O O Si O Si O O O O O O O O O Hf Hf Hf O O O Hf O Hf O Hf O Hf Hf Hf O O O Hf O O Hf Hf O O Hf Hf O O O Hf O O Hf O O Hf O O O O O Hf Hf O O Hf O O Hf O O Hf Hf O O O O O O O O O O O Hf O O O O O O Sc Sc O O Sc O O Sc Sc Sc O O Sc O O Sc O O Sc O O O O Sc Sc Sc O", "tags": "000110000011010101110110011001011111011101001111100011011110010010101010121212222212222122112112112121211122111211212122112212222111211211211122111111111111111111111111111111", "positions_angstrom": [[0.76, 0.581, 6.074], [4.452, 4.374, 8.24], [8.65, 3.185, 6.963], [1.377, 3.695, 12.619], [9.504, 4.53, 10.777], [4.683, 7.5, 6.773], [5.706, 1.906, 6.166], [0.191, 9.733, 6.78], [2.17, 0.05, 5.421], [8.631, 1.666, 6.374], [7.503, 6.639, 10.969], [4.071, 7.016, 10.69], [9.533, 9.768, 7.923], [9.076, 10.082, 14.556], [4.379, 6.017, 6.16], [6.519, 0.223, 12.368], [1.183, 1.844, 6.999], [8.265, 2.114, 13.862], [9.11, 6.117, 10.996], [7.739, 3.392, 13.03], [5.341, 3.475, 5.902], [5.415, 10.302, 9.918], [3.822, 7.568, 12.219], [3.704, 10.429, 7.676], [3.813, 7.754, 8.129], [1.753, 0.115, 10.836], [0.489, 4.623, 11.518], [9.352, 4.511, 7.567], [2.787, 3.875, 6.263], [5.48, 9.568, 15.404], [4.206, 8.718, 5.783], [7.617, 2.99, 17.156], [10.106, 10.027, 9.415], [4.664, 6.554, 13.231], [1.957, 7.117, 15.459], [6.083, 3.296, 13.188], [7.197, 1.58, 5.624], [8.185, 4.782, 13.783], [3.235, 4.334, 9.315], [6.58, 5.432, 11.463], [8.646, 0.603, 7.616], [3.809, 4.106, 10.778], [1.56, 3.396, 7.21], [2.054, 3.38, 8.756], [3.029, 7.224, 9.427], [7.411, 8.853, 17.514], [0.192, 10.142, 10.918], [2.816, 1.332, 10.982], [1.704, 8.009, 9.855], [7.62, 7.162, 7.922], [9.89, 1.242, 5.381], [4.726, 0.668, 8.706], [5.174, 10.362, 11.58], [1.968, 2.488, 11.726], [8.622, 8.436, 7.919], [8.58, 5.183, 15.282], [7.135, 6.892, 9.416], [3.624, 1.557, 9.583], [0.389, 3.078, 13.76], [9.582, 4.357, 9.163], [0.354, 4.46, 6.931], [10.332, 8.793, 11.757], [4.675, 0.869, 5.446], [4.265, 4.461, 6.615], [4.51, 9.016, 12.183], [3.661, 10.243, 6.051], [2.439, 5.742, 9.176], [8.454, 5.859, 7.338], [8.516, 3.504, 11.563], [5.608, 1.663, 7.783], [1.964, 4.792, 17.174], [6.298, 7.531, 7.035], [10.078, 3.504, 18.925], [6.614, 1.627, 24.617], [10.23, 8.54, 20.831], [5.176, 1.626, 23.091], [10.102, 1.191, 13.747], [10.431, 5.121, 23.087], [6.288, 10.375, 22.804], [9.059, 5.12, 24.555], [3.762, 6.881, 22.612], [10.426, 1.625, 23.088], [7.693, 1.566, 20.426], [5.173, 8.627, 23.097], [3.76, 10.379, 22.609], [7.761, 10.374, 24.189], [9.02, 3.366, 22.604], [3.496, 6.955, 20.492], [7.764, 6.874, 24.19], [7.764, 3.371, 24.187], [9.87, 8.709, 16.739], [4.849, 6.869, 18.914], [3.802, 8.631, 24.569], [1.002, 5.056, 19.115], [4.648, 3.901, 18.777], [9.014, 6.876, 22.605], [3.775, 10.312, 20.428], [8.822, 10.474, 20.542], [1.362, 8.626, 24.616], [10.222, 5.209, 20.91], [2.511, 6.876, 24.194], [8.733, 3.285, 20.455], [6.297, 3.374, 22.796], [10.211, 1.655, 20.927], [10.005, 10.37, 18.881], [3.639, 3.478, 20.494], [1.047, 3.373, 22.796], [6.62, 5.122, 24.617], [0.639, 1.7, 18.812], [2.256, 7.481, 12.562], [3.701, 2.446, 15.598], [2.513, 3.374, 24.19], [4.888, 10.022, 18.824], [4.938, 5.159, 20.989], [1.04, 6.876, 22.803], [7.443, 6.693, 18.878], [1.038, 10.377, 22.803], [8.896, 6.818, 20.475], [2.509, 10.377, 24.193], [9.054, 8.626, 24.56], [9.925, 0.747, 11.866], [6.148, 8.528, 19.06], [3.804, 1.626, 24.566], [3.769, 3.372, 22.608], [6.195, 5.166, 19.375], [6.289, 6.877, 22.806], [1.367, 5.123, 24.616], [10.425, 8.626, 23.089], [5.18, 5.123, 23.092], [7.466, 6.267, 15.825], [8.402, 1.601, 17.321], [2.438, 8.665, 20.638], [9.01, 10.376, 22.602], [10.046, 6.668, 18.757], [4.489, 1.666, 20.905], [6.614, 8.625, 24.619], [2.027, 0.254, 19.447], [4.063, 0.996, 11.978], [1.362, 1.629, 24.618], [7.673, 8.781, 20.378], [1.068, 8.916, 19.124], [2.035, 3.057, 19.436], [3.808, 5.125, 24.561], [9.054, 1.62, 24.562], [6.17, 3.024, 16.382], [2.033, 9.219, 17.073], [2.113, 7.04, 18.788], [7.764, 9.4, 13.061], [5.631, 6.785, 15.046], [7.399, 3.677, 18.644], [4.862, 8.326, 16.302], [8.417, 10.295, 16.554], [7.483, 7.946, 11.858], [1.191, 1.66, 16.982], [3.936, 3.929, 16.896], [1.405, 5.254, 15.251], [4.943, 4.749, 12.185], [9.986, 5.968, 15.432], [6.369, 8.631, 14.389], [0.76, 7.154, 11.329], [2.356, 4.642, 13.476], [7.648, 5.056, 20.792], [0.811, 8.783, 15.45], [2.415, 5.233, 20.58], [8.635, 3.963, 16.324], [3.181, 7.294, 17.022], [6.509, 0.265, 15.82], [4.27, 0.009, 14.894], [4.376, 5.702, 16.162], [1.204, 0.136, 14.598], [5.49, 1.865, 14.843], [8.696, 7.24, 17.262], [2.552, 0.73, 15.934], [4.968, 8.563, 20.965]]}, "structure_after_r2SCAN": {"cell_angstrom": [10.5, 10.5, 30.0], "elements": "Si O O Si Si Si Si O O Si Si O Si O O O O O O Si O O Si O O O O Si O Si O Si O O O O O O Si O O O Si O Si O Si Si O Si O Si Si O O Si O O O O O O O Si O Si O O O O O O O O O Hf Hf Hf O O O Hf O Hf O Hf O Hf Hf Hf O O O Hf O O Hf Hf O O Hf Hf O O O Hf O O Hf O O Hf O O O O O Hf Hf O O Hf O O Hf O O Hf Hf O O O O O O O O O O O Hf O O O O O O Sc Sc O O Sc O O Sc Sc Sc O O Sc O O Sc O O Sc O O O O Sc Sc Sc O", "tags": "000110000011010101110110011001011111011101001111100011011110010010101010121212222212222122112112112121211122111211212122112212222111211211211122111111111111111111111111111111", "positions_angstrom": [[0.76, 0.581, 6.074], [4.452, 4.374, 8.24], [8.65, 3.185, 6.963], [1.613, 3.859, 12.434], [9.621, 4.666, 10.724], [4.683, 7.5, 6.773], [5.706, 1.906, 6.166], [0.191, 9.733, 6.78], [2.17, 0.05, 5.421], [8.631, 1.666, 6.374], [7.556, 6.766, 10.942], [3.96, 7.075, 10.745], [9.533, 9.768, 7.923], [9.431, 10.379, 14.274], [4.379, 6.017, 6.16], [6.651, 0.423, 12.321], [1.183, 1.844, 6.999], [8.507, 2.322, 13.744], [9.183, 6.234, 10.965], [7.915, 3.561, 12.898], [5.341, 3.475, 5.902], [5.476, 10.369, 9.914], [3.869, 7.735, 12.25], [3.704, 10.429, 7.676], [3.813, 7.754, 8.129], [1.835, 0.099, 10.834], [0.647, 4.803, 11.416], [9.352, 4.511, 7.567], [2.787, 3.875, 6.263], [6.072, 9.695, 15.203], [4.206, 8.718, 5.783], [8.177, 3.189, 16.793], [10.156, 10.032, 9.387], [4.746, 6.736, 13.202], [2.518, 7.115, 15.224], [6.281, 3.436, 13.025], [7.197, 1.58, 5.624], [8.388, 4.989, 13.552], [3.24, 4.34, 9.3], [6.625, 5.65, 11.597], [8.646, 0.603, 7.616], [3.845, 4.101, 10.748], [1.56, 3.396, 7.21], [2.054, 3.38, 8.756], [2.998, 7.236, 9.417], [8.08, 9.075, 17.206], [0.26, 10.207, 10.863], [2.875, 1.344, 10.956], [1.651, 7.996, 9.86], [7.62, 7.162, 7.922], [9.89, 1.242, 5.381], [4.726, 0.668, 8.706], [5.296, 10.485, 11.578], [1.936, 2.489, 11.641], [8.622, 8.436, 7.919], [9.068, 5.392, 14.945], [7.12, 6.826, 9.389], [3.626, 1.57, 9.545], [0.7, 3.394, 13.7], [9.582, 4.357, 9.163], [0.354, 4.46, 6.931], [10.323, 8.915, 11.775], [4.675, 0.869, 5.446], [4.265, 4.461, 6.615], [4.655, 9.122, 12.147], [3.661, 10.243, 6.051], [2.456, 5.75, 9.148], [8.454, 5.859, 7.338], [8.668, 3.592, 11.444], [5.608, 1.663, 7.783], [2.58, 4.925, 16.842], [6.298, 7.531, 7.035], [10.656, 3.74, 18.508], [7.204, 1.864, 24.171], [10.808, 8.778, 20.374], [5.766, 1.863, 22.645], [10.449, 1.424, 13.557], [11.022, 5.358, 22.641], [6.879, 10.612, 22.358], [9.649, 5.357, 24.109], [4.353, 7.118, 22.166], [11.016, 1.862, 22.642], [8.289, 1.773, 20.005], [5.764, 8.864, 22.651], [4.351, 10.616, 22.163], [8.352, 10.611, 23.743], [9.611, 3.602, 22.158], [4.049, 7.186, 20.075], [8.354, 7.11, 23.744], [8.355, 3.607, 23.741], [10.524, 8.863, 16.246], [5.389, 7.067, 18.511], [4.393, 8.868, 24.123], [1.588, 5.266, 18.731], [5.252, 4.094, 18.39], [9.605, 7.112, 22.159], [4.349, 10.552, 19.959], [9.415, 10.674, 20.094], [1.952, 8.863, 24.17], [10.811, 5.441, 20.494], [3.102, 7.112, 23.748], [9.306, 3.504, 20.023], [6.888, 3.611, 22.35], [10.801, 1.86, 20.47], [10.566, 10.568, 18.381], [4.216, 3.696, 20.063], [1.638, 3.61, 22.35], [7.21, 5.358, 24.171], [1.191, 1.932, 18.358], [2.291, 7.831, 12.67], [4.242, 2.555, 15.227], [3.104, 3.61, 23.744], [5.483, 10.258, 18.385], [5.52, 5.389, 20.569], [1.631, 7.112, 22.357], [8.0, 6.925, 18.493], [1.629, 10.613, 22.357], [9.475, 7.053, 20.046], [3.1, 10.614, 23.747], [9.645, 8.862, 24.114], [9.974, 0.86, 11.73], [6.698, 8.73, 18.65], [4.395, 1.863, 24.12], [4.36, 3.609, 22.162], [6.776, 5.387, 18.976], [6.88, 7.113, 22.36], [1.958, 5.36, 24.17], [11.016, 8.863, 22.643], [5.771, 5.36, 22.646], [8.034, 6.502, 15.56], [9.025, 1.844, 16.973], [3.016, 8.918, 20.144], [9.601, 10.613, 22.156], [10.61, 6.847, 18.331], [5.068, 1.888, 20.468], [7.205, 8.862, 24.173], [2.619, 0.486, 18.921], [4.131, 1.084, 11.951], [1.952, 1.866, 24.172], [8.23, 9.012, 19.979], [1.674, 9.156, 18.586], [2.608, 3.248, 19.032], [4.398, 5.361, 24.115], [9.645, 1.857, 24.116], [6.715, 3.185, 16.056], [2.641, 9.393, 16.602], [2.66, 7.232, 18.384], [8.188, 9.684, 12.708], [6.218, 6.943, 14.678], [7.972, 3.888, 18.273], [5.525, 8.416, 16.086], [9.066, 10.502, 16.285], [7.602, 8.202, 11.604], [1.684, 1.873, 16.516], [4.618, 4.022, 16.5], [1.852, 5.289, 15.006], [4.916, 4.861, 12.187], [10.498, 6.144, 14.892], [6.935, 8.8, 14.13], [0.795, 7.26, 11.423], [2.77, 4.75, 13.126], [8.233, 5.283, 20.386], [1.48, 8.819, 14.945], [3.003, 5.445, 20.178], [9.195, 4.19, 15.988], [3.818, 7.341, 16.682], [7.057, 0.408, 15.634], [4.818, 0.07, 14.681], [5.061, 5.819, 15.853], [1.608, 0.311, 14.185], [6.052, 1.898, 14.54], [9.285, 7.476, 16.88], [3.037, 0.873, 15.509], [5.537, 8.797, 20.521]]}, "run_times": ["melt and quench of 2 cells with the learned potential PET-MAD, 64 runs (174 atoms): 2,165 to 7,647 s each on 4 vCPUs (AMD EPYC, Intel Xeon).", "r²SCAN relaxation, 128 runs (174 atoms): 92 to 1,336 s each on 16 vCPUs (AMD EPYC, Intel Xeon).", "HSE06 single point, 4 runs (174 atoms): 486 to 856 s each on 16 vCPUs (AMD EPYC, Intel Xeon)."]}